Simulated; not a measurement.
{"formula": "Rb3AlO3", "space_group": "C2/m", "property": "Bader charges", "method": {"name": "r²SCAN, with Bader's analysis of the density", "program": "our DFT code", "known_error": "In our tests on over 100 crystals, our DFT code's and VASP's mean charges of an element differed by 0.01 e in the median, and by about 0.3 e at most, in perchlorates, where our DFT code's match a calculation with all the electrons."}, "notes": ["Sites are numbered by element in the order of the structure's list, and are given only where an element's atoms differ by 0.05 e or more.", "A Bader charge is not an oxidation state: in a salt it's usually smaller, and in an alloy it also counts how the atoms share the space.", "Our own script averages the atoms' charges, and gives any maximum of the density on a bond between two like atoms of a non-metal or metalloid to those atoms.", "The remaining notes are on the crystal's structure and ground state.", "The gap in r²SCAN is typically 20 to 30% too narrow, by our tests."], "caution": "The crystal's structure or ground state is in some doubt; see the notes after the results.", "structure": {"cell": {"a": 7.27, "b": 11.414, "c": 6.773, "beta": 104.38}, "sites": [["Rb", "4g", 0, 0.1974, 0], ["Rb", "4h", 0, 0.268, 0.5], ["Rb", "4i", 0.3701, 0, 0.1528], ["Al", "4i", 0.1566, 0, 0.6457], ["O", "4i", 0.0979, 0, 0.3662], ["O", "8j", 0.226, 0.3735, 0.2387]], "relaxed_in": "r²SCAN", "starting_structure": "a calculated one from the Materials Project"}, "values": {"mean_charges_e": {"Rb": 0.82, "Al": 2.52, "O": -1.66}, "charges_of_unlike_sites_e": {"O1": -1.71, "O2": -1.63}, "mean_basin_volumes_Å3": {"Rb": 24.9, "Al": 3.8, "O": 19.2}}, "ground_state": {"method": "r²SCAN", "program": "our DFT code", "energy_above_hull_meV_per_atom": 0, "magnetic_order": "none"}, "notes_on_the_results": {"notes": ["The remaining notes are on the crystal's structure and ground state.", "Learned potentials relaxed some other structures of this formula and put them higher, and DFT didn't calculate them, so one may still be lower."]}, "run_times": {"this_property": ["Our DFT code, r²SCAN single point with Bader charges (14 atoms, 150 k-points): 20 s on 4 vCPUs (AMD EPYC)."]}}